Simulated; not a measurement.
{"formula": "Cu3MoS4", "space_group": "P-43m", "property": "lattice thermal conductivity", "of": {"temperature_K": 300}, "method": {"name": "the phonons' Boltzmann equation with three-phonon, four-phonon and isotope scattering but none by electrons or spins, and wave-like tunnelling between branches, on forces from r²SCAN", "program": "The DFT code, phono3py 4.13 and FourPhonon 1.3, with our own scripts for the force constants", "known_error": "In our test on six metals, against the lattice's part in published calculations that have the electrons' scattering, three came within 15% and three were about 2 to 4 times too high, and four carbides and nitrides that we checked for their high values were 4 to 9 times too high."}, "notes": ["The crystal is taken as perfectly ordered, and any mixing of its elements on one kind of site, as in a solid solution, would usually lower the conductivity, and greatly if their masses differ widely.", "The conductivity is a mean over directions, for the perfect lattice as it is at 0 K, whether or not that survives to this temperature.", "The force constants were fitted to the forces in 78 randomly displaced supercells, without the long-range forces of Born charges, which need a gap.", "The forces are those of the ferromagnetic state that was calculated, at 0 K. Heat that the spins carry is left out, and so is their scattering of phonons. That scattering would lower the lattice's part, above all where the spins are disordered.", "In r²SCAN the crystal has no gap, or one of under 0.1 eV. Heat that electrons carry, which is most of a good metal's, is left out, and so is their scattering of phonons. In our test, InAs, InSb and black phosphorus, whose calculated gaps are under 0.1 eV, came within 13% of their measured conductivities. Cu, TiC and θ-TaN came within 15% of the lattice's part in published calculations that have that scattering, but W was 4 times as high. Al was about 2 to 3.5 times as high as published even without it. TiN, HfN, TaC and NbC, which were checked for their high values, were 4 to 9 times as high as published lattice parts.", "The strongest bonds set the cubic forces' share, which says little of a loosely held atom.", "The carriers' medians are weighted by the heat that each mode carries, and that of the free path needn't be the product of the other two. These medians follow whichever modes still carry the heat, so more scattering can raise them.", "Branches are counted from the lowest at each wavevector.", "The phonons' mesh has 1,331 wavevectors, and a listed mode's share of the heat is that of all its equivalent wavevectors together. The modes nearest Γ also stand for the longer waves that the mesh misses, so their shares, and those of the lowest frequencies, depend on the mesh.", "Tunnelling between branches is in the conductivity, and is left out of the shares of the heat and of the medians.", "The heat capacity and the diffusivity too are the vibrations' alone.", "The supercells' electrons are smeared by 0.2 eV, which weakens any anomaly that comes from the Fermi surface.", "Wavevectors q are in the reciprocal axes of the conventional cell.", "The remaining notes are on the crystal's structure and ground state.", "r²SCAN can give a metal moments that are too large, or that the real one lacks, and can choose the wrong order."], "caution": "Some of these results are doubtful; see the notes after them.", "values": {"conductivity_W_per_m_K": 3.2, "isotopically_pure_conductivity_W_per_m_K": 3.2, "conductivity_in_100_nm_grains_W_per_m_K": 2.1, "frequency_below_which_heat_is_carried_in_100_nm_grains_cm-1": {"50%": 47, "90%": 89}, "percent_of_heat_by_the_lowest_three_branches_in_100_nm_grains": 82, "lattice_thermal_diffusivity_mm2_per_s": 1.7, "isochoric_heat_capacity_MJ_per_m3_K": 1.86, "heat_carriers": {"median_free_path_nm": 43, "median_speed_km_per_s": 1.9, "median_lifetime_ps": 21, "percent_of_heat_capacity_that_carries_half_the_heat": 0.99}, "frequency_below_which_heat_is_carried_cm-1": {"50%": 37, "90%": 77}, "percent_of_heat_by_frequency_cm-1": {"0 to 20": 13, "20 to 40": 42, "40 to 60": 26, "60 to 80": 10, "80 to 100": 3, "100 to 120": 0, "120 to 140": 1, "140 to 160": 1, "over 160": 4}, "percent_of_heat_by_branch": {"1": 32, "2": 25, "3": 31, "4": 2, "5": 2, "6": 2, "7 to 24": 6}, "modes_that_carry_the_most_heat": [{"branch": 3, "at": "q = (1/11, 1/11, 0)", "equivalent_wavevectors": 12, "frequency_cm-1": 31, "speed_km_per_s": 3.7, "lifetime_ps": 48, "percent_of_heat": 7.6}, {"branch": 3, "at": "q = (1/11, 1/11, 1/11)", "equivalent_wavevectors": 8, "frequency_cm-1": 37, "speed_km_per_s": 3.6, "lifetime_ps": 49, "percent_of_heat": 4.3}, {"branch": 2, "at": "q = (1/11, 0, 0)", "equivalent_wavevectors": 6, "frequency_cm-1": 12, "speed_km_per_s": 2.0, "lifetime_ps": 140, "percent_of_heat": 4.0}, {"branch": 1, "at": "q = (1/11, 0, 0)", "equivalent_wavevectors": 6, "frequency_cm-1": 12, "speed_km_per_s": 2.0, "lifetime_ps": 140, "percent_of_heat": 4.0}, {"branch": 1, "at": "q = (1/11, 1/11, 0)", "equivalent_wavevectors": 12, "frequency_cm-1": 17, "speed_km_per_s": 2.1, "lifetime_ps": 75, "percent_of_heat": 3.8}, {"branch": 3, "at": "q = (1/11, 0, 0)", "equivalent_wavevectors": 6, "frequency_cm-1": 23, "speed_km_per_s": 4.1, "lifetime_ps": 32, "percent_of_heat": 3.7}, {"branch": 1, "at": "q = (2/11, 1/11, 0)", "equivalent_wavevectors": 24, "frequency_cm-1": 26, "speed_km_per_s": 1.9, "lifetime_ps": 50, "percent_of_heat": 3.5}, {"branch": 3, "at": "q = (2/11, 1/11, 0)", "equivalent_wavevectors": 24, "frequency_cm-1": 48, "speed_km_per_s": 3.4, "lifetime_ps": 12, "percent_of_heat": 2.5}], "heat_capacity_weighted_anharmonic_linewidth_percent_of_frequency": 2.5, "cubic_forces_at_classical_thermal_displacements_percent_of_harmonic": 21, "four_phonon_percent_of_heat_carrying_phonons_scattering": 12, "tunnelling_percent_of_conductivity": 3}, "structure": {"cell": {"a": 5.452}, "sites": [["Cu", "3c", 0, 0.5, 0.5], ["Mo", "1b", 0.5, 0.5, 0.5], ["S", "4e", 0.2584, 0.2584, 0.2584]], "relaxed_in": "r²SCAN", "starting_structure": "a calculated one, made by putting other elements into a structure from the Materials Project or the Crystallography Open Database and relaxing it with the learned potential PET-OMat"}, "ground_state": {"method": "r²SCAN", "program": "dft", "energy_above_hull_meV_per_atom": 83, "magnetic_order": "ferromagnetic"}, "notes_on_the_results": {"notes": ["Its phonons live so long that scattering by electrons, which is left out, may well dominate. So the conductivity may be several times too high, and fall too fast with temperature.", "The conductivity would be 14% higher without four-phonon scattering, and 2% lower in the relaxation-time approximation.", "Our own correction for the longest sound waves, which phono3py's mesh samples poorly, gives 11% of the conductivity.", "The grains' walls are taken to scatter every phonon. The conductivity in grains includes 0.11 W/(m K) of tunnelling, which was calculated again with the walls' scattering added to the modes' widths.", "Tunnelling isn't calculated again for the mean values without four-phonon scattering and with one isotope of each element, but is held at 0.11 W/(m K).", "By the fitted force constants, the lowest optical mode at Γ is 78 cm⁻¹, with 88% of its kinetic energy on Cu and 12% on S; and the lowest mode of the waves that double the cell, at M, is 42 cm⁻¹, with 75% of its kinetic energy on Cu and 25% on S. A mode can be low because its atoms are heavy, so these shares needn't show which atom is held most loosely.", "A separate calculation of its harmonic spectrum, by frozen waves, found no imaginary mode at its own wavevectors.", "The remaining notes are on the crystal's structure and ground state.", "The Mo ions lie on a symmetry axis and, by a rough count from the net moment, may have their d level partly filled. Uniform strains that split it led to no clearly lower state, but no run started from a Jahn–Teller distortion that alternates from ion to ion. So r²SCAN could have missed a gap that needs such a distortion, or an order of the orbitals or charges."]}, "run_times": {"this_property": ["Drawing of randomly displaced supercells: 1 s on 4 vCPUs (AMD EPYC).", "r²SCAN single point, 82 runs (spin-polarised): from 23 s (24 atoms, 40 k-points) to 85 s (40 atoms, 60 k-points) on 16 vCPUs, summing to 59 min.", "phono3py and FourPhonon, phonon Boltzmann transport with three-phonon scattering and randomly sampled four-phonon processes, after a fit of force constants to given forces (8 atoms, 1,331 three-phonon q-points): 51 s on 16 vCPUs (AMD EPYC).", "Together these used 16 vCPU-hours."]}}